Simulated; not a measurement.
{"material": "amorphous SiO₂/largely crystalline HfO₂ with an oxide layer of 75% Bi and 25% La", "family": "dipole layers between amorphous silica and largely crystalline hafnia", "design": {"dopant": "La", "codopant": "Bi", "share": 75}, "added_cations_1e14_per_cm2": {"Bi": 5.44, "La": 1.81}, "method": "Learned potentials made this structure. NEP89 quenched the two films, and PET-MAD relaxed them, and then, with every mass set to 25 u, melted the middle of the stack at 5000 K, held it at 3200 K for 4.5 ps, cooled it to 1400 K in 9 ps and then to 100 K, and relaxed it. r²SCAN at 500 eV (PAW, Γ point, dipole correction) then relaxed it for up to 12 steps, towards 0.12 eV/Å. Atoms tagged 0 stayed where the potentials put them, and those tagged 2 moved as one body. The undoped stacks' and crystalline oxides' values were calculated beforehand in the DFT code, with the same PAW files. A threshold shift is the vacuum step of a blank, which is the same stack with a layer of HfO₂, less this stack's.", "check_against_measurements": "This method missed its check: for six elements, differences between mean shifts were 0.32 V off, where 0.25 was allowed and predicting no change gives 0.44. That supports a large change's direction, and not its size. The other quantities are unchecked. No measured shift was compared for Bi.", "limits": "There is no silicon channel, gate metal or fixed charge, and the layer was put at the interface by hand. The potentials have no explicit long-range electrostatics. PET-MAD's energies favour large dipoles more than r²SCAN's do, so it probably exaggerates differences between layers. The slab's free faces can set its gap. The melt's height is fixed by an assumed volume for each oxide, which the added thickness mostly repeats.", "note": "This is one small glass. Its step scatters from glass to glass by 0.6 to 1.2 V, depending on the layer, so only the mean of many is a prediction. A state's shares are as the DFT code divides it among the atoms, and another division would give other shares.", "zero_of_the_shifts": "The blank only adds HfO₂ to HfO₂, which should shift nothing, yet its vacuum step lies 0.26 ± 0.05 V from that of the stack with no layer, for an unknown cause. So the zero of these shifts is unsure by about that much, and those from the blank were mostly more negative than the measured ones.", "threshold_shift_of_all_cells_V": {"mean": -0.705, "standard_error": 0.06, "cells": 126, "mean_from_the_stack_with_no_layer": -0.448}, "r2SCAN": {"vacuum_step_hafnia_less_silica_eV": -0.13, "slab_gap_eV": 3.353, "highest_filled_state_shares": {"O": 0.82, "Si": 0.0, "Hf": 0.05, "Bi": 0.13, "La": 0.0}, "lowest_empty_state_shares": {"O": 0.46, "Si": 0.02, "Hf": 0.02, "Bi": 0.49, "La": 0.02}, "threshold_shift_V": -1.136, "largest_force_left_eV_per_angstrom": 0.03, "dopants": {"Bi": {"effective_coordination_number": 3.48, "oxygen_bond_angstrom": 2.165, "share_of_its_oxygens_on_Si": 0.4, "share_of_its_oxygens_on_Hf": 0.55}, "La": {"effective_coordination_number": 5.22, "oxygen_bond_angstrom": 2.394, "share_of_its_oxygens_on_Si": 0.09, "share_of_its_oxygens_on_Hf": 0.73}}, "Si_O_Si_bridges": 44, "oxygens_on_one_Si": 8, "O_O_bonds": 0}, "structure_from_the_learned_potentials": {"cell_angstrom": [10.5, 10.5, 30.0], "elements": "O O Si O O O O O O Si Si O Si Si Si O O O Si O O O Si O O O Si Si O O Si O O O Si O Si O O Si O O O O O Si O Si O Si Si O O Si Si Si O O O O O Si O O O O Si Si O O O O Hf O O Hf Hf O O Hf O O O Hf O O O O O O O O O Hf O O O Hf Hf O O Hf O Hf O O Hf O Hf O Hf O O O Hf O Hf Hf O O O O O Hf Hf O Hf Hf Hf Hf O O O O O O Hf O O O O Hf O O O Bi O Bi Bi O Bi O O La Bi Bi O O La O O O O O", "tags": "01111011100000101111101111100001011011100010001001100011011011101101010121122121111122211211222211222111122221212111122222112112111111221122222211111111111111111111", "positions_angstrom": [[4.499, 5.243, 8.282], [2.033, 2.712, 9.93], [5.155, 2.268, 11.143], [9.401, 0.383, 16.317], [4.73, 6.583, 13.613], [5.368, 9.921, 8.111], [1.463, 5.281, 14.718], [9.549, 0.123, 10.634], [0.161, 5.638, 10.22], [0.792, 3.009, 8.932], [7.914, 2.068, 6.658], [8.447, 5.785, 8.791], [2.76, 0.124, 5.918], [0.438, 2.083, 6.147], [9.214, 6.366, 10.1], [2.792, 8.955, 5.504], [3.655, 1.876, 11.705], [9.517, 7.978, 10.162], [1.652, 6.084, 10.642], [10.055, 4.722, 13.004], [1.135, 9.297, 11.44], [0.823, 3.657, 5.763], [4.934, 7.353, 12.165], [5.839, 1.202, 10.109], [8.324, 5.903, 11.376], [8.736, 2.006, 12.283], [2.542, 8.744, 10.858], [3.788, 9.513, 8.305], [1.086, 4.467, 8.213], [6.609, 2.054, 5.653], [2.963, 7.455, 6.335], [5.008, 6.351, 10.854], [4.731, 3.863, 6.028], [7.239, 2.53, 18.731], [4.415, 5.126, 9.922], [4.02, 1.155, 5.499], [2.146, 2.478, 11.534], [1.583, 6.248, 12.263], [6.293, 8.219, 12.287], [8.201, 5.135, 7.334], [9.337, 1.757, 5.905], [6.716, 5.608, 6.765], [0.848, 1.567, 11.913], [8.079, 3.522, 7.362], [2.84, 0.066, 7.537], [6.01, 0.874, 8.527], [5.1, 3.742, 10.455], [5.057, 2.26, 6.185], [9.622, 5.495, 6.564], [9.875, 1.621, 11.179], [7.505, 2.518, 13.228], [3.342, 8.028, 7.812], [1.396, 0.926, 5.457], [5.08, 5.308, 6.752], [4.744, 7.194, 15.165], [1.14, 4.988, 13.188], [7.493, 1.018, 7.848], [6.084, 2.201, 12.475], [3.601, 8.316, 12.018], [1.676, 6.366, 6.352], [2.839, 5.073, 10.274], [8.57, 5.345, 12.872], [9.992, 2.707, 9.938], [4.261, 6.503, 5.954], [3.374, 9.7, 9.864], [2.728, 0.849, 15.653], [0.707, 5.04, 6.701], [10.002, 9.161, 11.209], [0.707, 1.94, 7.729], [2.05, 7.478, 9.984], [5.08, 1.998, 7.798], [8.255, 6.493, 13.961], [9.081, 4.703, 23.004], [5.665, 4.959, 20.775], [9.115, 3.062, 17.083], [3.83, 2.116, 24.109], [7.33, 2.117, 24.111], [9.088, 10.236, 20.897], [5.579, 6.066, 24.484], [2.078, 9.004, 19.097], [2.031, 10.217, 20.876], [5.6, 7.492, 20.456], [9.032, 4.993, 20.784], [9.146, 9.002, 19.267], [0.326, 8.84, 22.728], [9.082, 3.261, 24.533], [3.829, 8.839, 22.725], [5.205, 3.31, 16.68], [3.784, 2.549, 18.894], [3.834, 6.117, 22.526], [5.648, 10.264, 20.694], [7.342, 5.092, 18.645], [7.324, 8.838, 22.726], [9.074, 9.952, 23.011], [7.328, 6.119, 22.526], [9.075, 0.817, 24.483], [2.062, 5.007, 20.869], [0.311, 6.42, 20.459], [5.577, 9.955, 23.014], [7.334, 3.589, 22.717], [2.079, 3.258, 24.527], [0.378, 1.162, 20.474], [1.729, 8.777, 16.884], [7.872, 1.382, 16.916], [0.329, 5.112, 18.87], [0.33, 6.12, 22.524], [5.582, 4.705, 23.002], [5.578, 0.82, 24.49], [0.326, 7.362, 24.114], [9.098, 7.547, 20.752], [3.828, 7.363, 24.114], [9.25, 6.544, 16.599], [9.074, 8.507, 24.538], [4.267, 8.748, 15.146], [9.102, 3.71, 19.072], [3.556, 10.398, 18.816], [7.355, 6.42, 20.328], [0.328, 2.116, 24.108], [2.077, 6.063, 24.48], [3.832, 3.587, 22.716], [2.078, 0.817, 24.481], [0.326, 0.868, 22.524], [7.862, 0.084, 18.663], [5.49, 3.691, 19.106], [7.324, 7.363, 24.115], [2.006, 3.916, 17.079], [2.169, 3.775, 19.239], [2.077, 9.95, 23.009], [7.325, 1.145, 20.373], [3.839, 6.449, 20.371], [3.67, 7.758, 18.754], [2.055, 7.527, 20.619], [0.44, 2.588, 18.929], [7.565, 7.855, 18.805], [3.835, 0.868, 22.526], [2.077, 8.506, 24.536], [3.812, 1.116, 20.388], [2.106, 2.271, 20.723], [7.325, 0.869, 22.527], [0.33, 3.588, 22.714], [5.575, 8.51, 24.543], [2.081, 4.702, 23.002], [9.078, 6.065, 24.482], [5.58, 3.263, 24.529], [6.059, 0.422, 16.727], [7.683, 8.522, 13.842], [9.064, 2.276, 20.535], [4.996, 1.514, 15.417], [5.526, 9.011, 18.772], [7.568, 4.145, 13.291], [2.283, 9.405, 15.0], [3.733, 6.264, 16.05], [0.28, 7.804, 18.844], [0.906, 6.378, 16.876], [3.391, 4.249, 15.561], [7.568, 5.49, 16.3], [2.001, 3.721, 12.593], [9.36, 8.872, 12.648], [0.719, 1.493, 16.9], [7.389, 1.918, 14.733], [5.586, 2.281, 20.595], [0.371, 10.419, 18.852], [6.251, 7.194, 15.774], [3.844, 5.05, 18.918]]}, "structure_after_r2SCAN": {"cell_angstrom": [10.5, 10.5, 30.0], "elements": "O O Si O O O O O O Si Si O Si Si Si O O O Si O O O Si O O O Si Si O O Si O O O Si O Si O O Si O O O O O Si O Si O Si Si O O Si Si Si O O O O O Si O O O O Si Si O O O O Hf O O Hf Hf O O Hf O O O Hf O O O O O O O O O Hf O O O Hf Hf O O Hf O Hf O O Hf O Hf O Hf O O O Hf O Hf Hf O O O O O Hf Hf O Hf Hf Hf Hf O O O O O O Hf O O O O Hf O O O Bi O Bi Bi O Bi O O La Bi Bi O O La O O O O O", "tags": "01111011100000101111101111100001011011100010001001100011011011101101010121122121111122211211222211222111122221212111122222112112111111221122222211111111111111111111", "positions_angstrom": [[4.499, 5.243, 8.282], [2.061, 2.668, 9.871], [5.165, 2.235, 11.113], [9.467, 0.082, 15.998], [4.81, 6.386, 13.478], [5.368, 9.921, 8.111], [1.568, 5.123, 14.602], [9.635, 0.061, 10.547], [0.182, 5.597, 10.181], [0.792, 3.009, 8.932], [7.914, 2.068, 6.658], [8.447, 5.785, 8.791], [2.76, 0.124, 5.918], [0.438, 2.083, 6.147], [9.232, 6.322, 10.102], [2.792, 8.955, 5.504], [3.677, 1.774, 11.632], [9.543, 7.922, 10.2], [1.668, 6.054, 10.602], [10.123, 4.564, 12.895], [1.18, 9.228, 11.459], [0.823, 3.657, 5.763], [5.011, 7.278, 12.113], [5.874, 1.172, 10.102], [8.344, 5.775, 11.333], [8.737, 1.918, 12.173], [2.578, 8.688, 10.85], [3.788, 9.513, 8.305], [1.086, 4.467, 8.213], [6.609, 2.054, 5.653], [2.963, 7.455, 6.335], [5.067, 6.328, 10.768], [4.731, 3.863, 6.028], [7.368, 2.236, 18.473], [4.428, 5.095, 9.907], [4.02, 1.155, 5.499], [2.182, 2.399, 11.465], [1.586, 6.202, 12.22], [6.348, 8.158, 12.292], [8.201, 5.135, 7.334], [9.337, 1.757, 5.905], [6.716, 5.608, 6.765], [0.875, 1.513, 11.862], [8.079, 3.522, 7.362], [2.84, 0.066, 7.537], [6.01, 0.874, 8.527], [5.096, 3.7, 10.419], [5.057, 2.26, 6.185], [9.622, 5.495, 6.564], [9.908, 1.557, 11.118], [7.542, 2.428, 13.148], [3.342, 8.028, 7.812], [1.396, 0.926, 5.457], [5.08, 5.308, 6.752], [4.856, 6.949, 15.049], [1.192, 4.885, 13.091], [7.493, 1.018, 7.848], [6.089, 2.2, 12.434], [3.661, 8.235, 11.979], [1.676, 6.366, 6.352], [2.855, 5.043, 10.25], [8.65, 5.236, 12.821], [10.005, 2.69, 9.92], [4.261, 6.503, 5.954], [3.376, 9.681, 9.863], [2.799, 0.551, 15.376], [0.707, 5.04, 6.701], [10.04, 9.124, 11.219], [0.707, 1.94, 7.729], [2.072, 7.448, 9.948], [5.08, 1.998, 7.798], [8.428, 6.426, 13.868], [9.225, 4.404, 22.718], [5.809, 4.664, 20.504], [9.242, 2.756, 16.821], [3.974, 1.818, 23.824], [7.474, 1.818, 23.826], [9.229, 9.937, 20.612], [5.723, 5.767, 24.199], [2.207, 8.714, 18.842], [2.167, 9.922, 20.591], [5.718, 7.195, 20.163], [9.162, 4.696, 20.496], [9.272, 8.696, 18.993], [0.47, 8.541, 22.442], [9.226, 2.962, 24.248], [3.973, 8.54, 22.439], [5.269, 2.996, 16.408], [3.935, 2.235, 18.636], [3.978, 5.818, 22.24], [5.793, 9.956, 20.398], [7.456, 4.796, 18.38], [7.468, 8.539, 22.441], [9.218, 9.653, 22.726], [7.472, 5.82, 22.24], [9.219, 0.518, 24.198], [2.209, 4.713, 20.591], [0.442, 6.129, 20.198], [5.721, 9.656, 22.728], [7.478, 3.29, 22.432], [2.223, 2.96, 24.242], [0.514, 0.854, 20.19], [1.822, 8.485, 16.632], [7.97, 1.094, 16.673], [0.481, 4.796, 18.63], [0.474, 5.821, 22.239], [5.726, 4.406, 22.717], [5.722, 0.522, 24.205], [0.47, 7.063, 23.828], [9.224, 7.256, 20.489], [3.972, 7.064, 23.828], [9.384, 6.21, 16.444], [9.218, 8.208, 24.253], [4.362, 8.497, 15.032], [9.26, 3.402, 18.821], [3.709, 10.079, 18.544], [7.481, 6.134, 20.063], [0.472, 1.817, 23.822], [2.221, 5.764, 24.195], [3.976, 3.288, 22.43], [2.222, 0.518, 24.195], [0.47, 0.57, 22.239], [8.002, -0.212, 18.388], [5.622, 3.384, 18.862], [7.468, 7.064, 23.83], [2.138, 3.585, 16.823], [2.312, 3.455, 18.983], [2.221, 9.652, 22.723], [7.46, 0.838, 20.105], [3.959, 6.146, 20.094], [3.77, 7.44, 18.466], [2.186, 7.239, 20.363], [0.576, 2.283, 18.657], [7.7, 7.545, 18.526], [3.979, 0.57, 22.241], [2.221, 8.207, 24.251], [3.96, 0.808, 20.114], [2.244, 1.966, 20.448], [7.469, 0.57, 22.242], [0.474, 3.29, 22.428], [5.719, 8.211, 24.257], [2.225, 4.404, 22.717], [9.222, 5.766, 24.197], [5.724, 2.964, 24.243], [6.173, 0.117, 16.462], [7.742, 8.421, 13.88], [9.201, 1.976, 20.264], [5.06, 1.179, 15.171], [5.638, 8.692, 18.466], [7.649, 4.047, 13.285], [2.371, 9.093, 14.754], [3.901, 5.958, 15.912], [0.414, 7.511, 18.604], [1.058, 6.106, 16.694], [3.54, 3.971, 15.346], [7.675, 5.225, 16.147], [2.086, 3.654, 12.489], [9.383, 8.921, 12.657], [0.792, 1.22, 16.594], [7.444, 1.719, 14.587], [5.727, 1.98, 20.344], [0.5, 10.12, 18.561], [6.373, 6.982, 15.624], [3.981, 4.738, 18.65]]}, "run_times": ["melt and quench of 2 cells with the learned potential PET-MAD, 64 runs (164 atoms): 2,636 to 8,797 s each on 4 vCPUs (AMD EPYC, Intel Xeon).", "r²SCAN relaxation, 127 runs (164 atoms): 116 to 1,249 s each on 16 vCPUs (AMD EPYC, Intel Xeon).", "HSE06 single point, 4 runs (164 atoms): 659 to 1,110 s each on 16 vCPUs (Intel Xeon)."]}